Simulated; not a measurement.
{"material": "amorphous SiO₂/largely crystalline HfO₂ with an oxide layer of 75% Dy and 25% La", "family": "dipole layers between amorphous silica and largely crystalline hafnia", "design": {"dopant": "La", "codopant": "Dy", "share": 75}, "added_cations_1e14_per_cm2": {"Dy": 5.44, "La": 1.81}, "method": "Learned potentials made this structure. NEP89 quenched the two films, and PET-MAD relaxed them, and then, with every mass set to 25 u, melted the middle of the stack at 5000 K, held it at 3200 K for 4.5 ps, cooled it to 1400 K in 9 ps and then to 100 K, and relaxed it. r²SCAN in our DFT code at 500 eV (PAW, Γ point, dipole correction) then relaxed it for up to 12 steps, towards 0.12 eV/Å. Atoms tagged 0 stayed where the potentials put them, and those tagged 2 moved as one body. The undoped stacks' and crystalline oxides' values were calculated beforehand in our DFT code, with the same PAW files. A threshold shift is the vacuum step of a blank, which is the same stack with a layer of HfO₂, less this stack's. The learned potential is poor for open 4f shells, so it melted Y in place of Dy, and only the DFT relaxation tells the two apart. There Dy is trivalent, with its 4f electrons held in the core, so their levels are left out of the gap.", "check_against_measurements": "This method missed its check: for six elements, differences between mean shifts were 0.32 V off, where 0.25 was allowed and predicting no change gives 0.44. That supports a large change's direction, and not its size. The other quantities are unchecked. Measured with Dy alone, in other stacks: about −0.25 V from a 1 nm cap, of which an unknown share reached the interface (Van Elshocht et al., Journal of Vacuum Science and Technology B 27, 209, 2009).", "limits": "There is no silicon channel, gate metal or fixed charge, and the layer was put at the interface by hand. The potentials have no explicit long-range electrostatics. PET-MAD's energies favour large dipoles more than r²SCAN's do, so it probably exaggerates differences between layers. The slab's free faces can set its gap. The melt's height is fixed by an assumed volume for each oxide, which the added thickness mostly repeats.", "note": "This is one small glass. Its step scatters from glass to glass by 0.6 to 1.2 V, depending on the layer, so only the mean of many is a prediction. A state's shares are as our DFT code divides it among the atoms, and another division would give other shares.", "caution": "Some of these results are doubtful; see the notes after them.", "zero_of_the_shifts": "The blank only adds HfO₂ to HfO₂, which should shift nothing, yet its vacuum step lies 0.26 ± 0.05 V from that of the stack with no layer, for an unknown cause. So the zero of these shifts is unsure by about that much, and those from the blank were mostly more negative than the measured ones.", "threshold_shift_of_all_cells_V": {"mean": -0.403, "standard_error": 0.076, "cells": 128, "mean_from_the_stack_with_no_layer": -0.138}, "r2SCAN": {"vacuum_step_hafnia_less_silica_eV": -1.099, "slab_gap_eV": 4.195, "highest_filled_state_shares": {"O": 0.91, "Si": 0.0, "Hf": 0.02, "Dy": 0.03, "La": 0.04}, "lowest_empty_state_shares": {"O": 0.39, "Si": 0.0, "Hf": 0.61, "Dy": 0.0, "La": 0.0}, "threshold_shift_V": -0.196, "largest_force_left_eV_per_angstrom": 0.509, "dopants": {"Dy": {"effective_coordination_number": 5.41, "oxygen_bond_angstrom": 2.266, "share_of_its_oxygens_on_Si": 0.24, "share_of_its_oxygens_on_Hf": 0.76}, "La": {"effective_coordination_number": 5.74, "oxygen_bond_angstrom": 2.449, "share_of_its_oxygens_on_Si": 0.17, "share_of_its_oxygens_on_Hf": 0.75}}, "Si_O_Si_bridges": 45, "oxygens_on_one_Si": 6, "O_O_bonds": 0}, "structure_from_the_learned_potentials": {"cell_angstrom": [10.5, 10.5, 29.0], "elements": "O O Si O O O O Si O O O Si O O O Si O Si Si O O O O O O O Si O Si Si O O O Si O O Si O Si O Si O O O O Si O O Si O Si O O O O Si O O Si O O Si Si O O Si Si O Si Si O O O O Hf O O O O O O O O O Hf Hf O Hf Hf O O Hf O Hf O O O Hf O Hf Hf O O O O O O Hf Hf O O O Hf Hf O O Hf O Hf O O Hf O O O Hf O O O O Hf Hf O Hf O O O Hf O O O O Hf Hf Dy Dy O O O Dy O O Dy O O La La O O O Dy O Dy O", "tags": "10001001100001100100101100100110101011111001100111110011100001001111001122121112221222121112211211212121222122111212121122221221111222112111212111111111111111111111", "positions_angstrom": [[6.323, 8.973, 9.776], [10.329, 9.98, 5.299], [3.38, 1.358, 6.002], [6.757, 5.049, 8.196], [1.014, 9.427, 9.558], [6.169, 8.656, 5.498], [4.841, 9.188, 7.681], [2.208, 8.872, 10.462], [8.115, 4.296, 14.832], [3.032, 5.545, 5.074], [8.821, 7.913, 5.375], [7.364, 7.682, 6.042], [7.902, 3.769, 6.227], [7.92, 7.053, 10.281], [3.63, 2.021, 10.43], [0.332, 0.782, 6.117], [10.494, 8.426, 7.407], [4.35, 2.019, 8.961], [10.331, 9.633, 8.496], [9.469, 2.91, 8.223], [9.8, 3.141, 10.833], [4.723, 3.605, 8.823], [4.566, 6.066, 9.602], [5.434, 0.826, 9.15], [10.488, 4.592, 6.519], [1.016, 7.548, 5.108], [10.486, 3.356, 9.385], [3.54, 8.05, 5.736], [9.413, 3.357, 6.662], [3.36, 6.082, 10.714], [10.16, 5.838, 14.428], [0.295, 0.471, 7.72], [1.377, 2.533, 9.537], [10.304, 8.426, 5.777], [2.307, 7.247, 10.337], [1.853, 0.997, 5.681], [0.604, 10.067, 12.901], [6.508, 4.833, 10.738], [4.971, 6.728, 13.354], [9.915, 3.29, 13.39], [2.395, 2.998, 10.732], [9.912, 2.078, 5.795], [6.963, 6.157, 5.738], [10.311, 0.857, 12.247], [0.608, 4.814, 8.953], [3.625, 4.202, 5.84], [1.872, 6.428, 7.239], [1.734, 9.33, 11.942], [7.674, 8.276, 9.208], [3.678, 9.47, 10.046], [5.642, 4.858, 9.354], [1.522, 10.471, 14.163], [3.558, 1.579, 7.609], [3.666, 2.724, 5.15], [4.606, 8.03, 14.269], [5.034, 9.736, 9.18], [3.852, 6.425, 12.212], [4.324, 0.111, 5.535], [2.386, 6.914, 5.755], [5.187, 4.408, 6.207], [7.48, 7.823, 7.641], [7.362, 6.048, 11.47], [4.714, 9.126, 6.08], [2.556, 3.998, 7.063], [10.11, 8.968, 13.544], [9.193, 4.765, 13.703], [0.015, 2.465, 12.148], [1.636, 2.706, 12.133], [6.7, 4.818, 6.584], [1.29, 4.928, 7.475], [8.562, 5.377, 12.32], [8.882, 9.402, 9.206], [6.418, 5.752, 23.862], [1.168, 8.506, 22.102], [3.011, 3.473, 18.466], [1.16, 5.778, 21.91], [8.186, 4.684, 18.206], [4.913, 10.197, 18.032], [9.93, 3.41, 16.504], [4.672, 8.508, 22.09], [4.671, 0.533, 21.905], [6.419, 0.502, 23.858], [2.961, 1.973, 20.039], [2.916, 5.754, 23.856], [9.921, 9.626, 22.399], [8.167, 1.789, 23.494], [2.796, 4.897, 20.011], [8.167, 7.038, 23.492], [1.214, 0.853, 19.813], [6.5, 1.922, 19.919], [9.894, 1.884, 19.994], [4.668, 1.791, 23.488], [4.667, 3.257, 22.099], [4.703, 0.832, 19.744], [4.645, 2.35, 18.274], [9.918, 8.191, 23.926], [1.039, 10.164, 18.196], [8.203, 0.735, 19.755], [6.416, 8.193, 23.914], [6.533, 8.696, 18.455], [4.668, 7.043, 23.483], [0.526, 5.157, 18.085], [6.416, 2.943, 23.923], [1.527, 7.719, 18.985], [1.164, 3.254, 22.099], [9.915, 5.749, 23.862], [8.174, 8.503, 22.101], [10.04, 8.624, 18.562], [9.913, 4.373, 22.392], [9.915, 2.941, 23.919], [6.319, 8.447, 16.42], [9.883, 4.603, 20.283], [9.9, 3.356, 18.541], [2.915, 4.374, 22.392], [9.93, 9.883, 20.264], [2.922, 8.192, 23.913], [2.918, 8.933, 18.089], [9.922, 0.5, 23.871], [8.258, 2.358, 15.853], [6.625, 7.278, 19.914], [2.916, 2.942, 23.919], [2.921, 9.625, 22.388], [8.174, 0.527, 21.914], [4.669, 5.778, 21.906], [10.365, 8.167, 16.5], [1.166, 1.789, 23.491], [2.923, 0.501, 23.856], [6.469, 4.638, 20.193], [2.742, 3.56, 16.506], [6.44, 9.924, 20.2], [6.457, 3.394, 18.458], [6.418, 4.374, 22.393], [8.165, 3.25, 22.099], [1.165, 7.04, 23.49], [7.023, 0.708, 15.257], [1.232, 2.397, 18.332], [8.166, 5.777, 21.91], [0.975, 6.011, 19.82], [4.586, 7.734, 18.418], [3.006, 9.904, 20.079], [1.164, 0.531, 21.91], [8.377, 7.282, 18.009], [6.425, 9.626, 22.388], [8.174, 6.038, 19.753], [4.604, 3.457, 15.437], [9.521, 5.725, 16.502], [8.293, 9.86, 18.216], [8.211, 2.111, 18.033], [2.756, 4.576, 10.733], [1.563, 8.366, 15.097], [9.828, 7.199, 20.07], [2.814, 9.878, 16.314], [4.787, 6.082, 19.766], [4.935, 5.488, 14.443], [2.768, 7.354, 16.577], [1.509, 1.496, 15.914], [8.539, 9.454, 15.314], [9.662, 0.867, 15.647], [4.851, 4.899, 17.882], [3.951, 1.553, 14.962], [4.767, 6.785, 16.316], [6.456, 3.143, 16.453], [4.975, 10.308, 15.616], [6.405, 6.832, 12.547]]}, "structure_after_r2SCAN": {"cell_angstrom": [10.5, 10.5, 29.0], "elements": "O O Si O O O O Si O O O Si O O O Si O Si Si O O O O O O O Si O Si Si O O O Si O O Si O Si O Si O O O O Si O O Si O Si O O O O Si O O Si O O Si Si O O Si Si O Si Si O O O O Hf O O O O O O O O O Hf Hf O Hf Hf O O Hf O Hf O O O Hf O Hf Hf O O O O O O Hf Hf O O O Hf Hf O O Hf O Hf O O Hf O O O Hf O O O O Hf Hf O Hf O O O Hf O O O O Hf Hf Dy Dy O O O Dy O O Dy O O La La O O O Dy O Dy O", "tags": "10001001100001100100101100100110101011111001100111110011100001001111001122121112221222121112211211212121222122111212121122221221111222112111212111111111111111111111", "positions_angstrom": [[6.362, 8.994, 9.761], [10.329, 9.98, 5.299], [3.38, 1.358, 6.002], [6.757, 5.049, 8.196], [1.01, 9.41, 9.555], [6.169, 8.656, 5.498], [4.841, 9.188, 7.681], [2.271, 8.915, 10.403], [8.293, 4.601, 14.971], [3.032, 5.545, 5.074], [8.821, 7.913, 5.375], [7.364, 7.682, 6.042], [7.902, 3.769, 6.227], [8.014, 7.043, 10.179], [3.587, 2.048, 10.435], [0.332, 0.782, 6.117], [10.494, 8.426, 7.407], [4.332, 2.027, 8.974], [10.331, 9.633, 8.496], [9.469, 2.91, 8.223], [9.757, 3.216, 10.857], [4.723, 3.605, 8.823], [4.55, 6.095, 9.514], [5.446, 0.86, 9.15], [10.488, 4.592, 6.519], [1.016, 7.548, 5.108], [10.455, 3.376, 9.401], [3.54, 8.05, 5.736], [9.413, 3.357, 6.662], [3.372, 6.093, 10.657], [10.369, 5.912, 14.148], [0.295, 0.471, 7.72], [1.319, 2.521, 9.589], [10.304, 8.426, 5.777], [2.339, 7.29, 10.354], [1.853, 0.997, 5.681], [1.009, 10.323, 12.881], [6.478, 4.892, 10.722], [5.046, 6.891, 13.156], [9.747, 3.315, 13.432], [2.363, 3.051, 10.735], [9.912, 2.078, 5.795], [6.963, 6.157, 5.738], [10.46, 0.945, 12.255], [0.597, 4.815, 8.947], [3.625, 4.202, 5.84], [1.872, 6.428, 7.239], [1.99, 9.514, 11.86], [7.701, 8.298, 9.182], [3.718, 9.492, 9.96], [5.624, 4.876, 9.331], [2.086, 10.934, 13.918], [3.558, 1.579, 7.609], [3.666, 2.724, 5.15], [4.497, 8.158, 13.995], [5.085, 9.764, 9.157], [3.923, 6.289, 12.155], [4.324, 0.111, 5.535], [2.386, 6.914, 5.755], [5.187, 4.408, 6.207], [7.48, 7.823, 7.641], [7.352, 6.132, 11.376], [4.714, 9.126, 6.08], [2.556, 3.998, 7.063], [10.753, 9.164, 13.691], [9.209, 4.933, 13.685], [-0.019, 2.565, 12.179], [1.584, 2.93, 12.162], [6.7, 4.818, 6.584], [1.29, 4.928, 7.475], [8.455, 5.451, 12.339], [8.877, 9.446, 9.179], [7.129, 6.106, 23.694], [1.879, 8.86, 21.934], [3.458, 3.803, 18.406], [1.87, 6.132, 21.743], [8.921, 5.003, 18.002], [5.586, 10.678, 18.013], [10.61, 3.764, 16.278], [5.383, 8.862, 21.922], [5.381, 0.886, 21.737], [7.129, 0.856, 23.69], [3.526, 2.325, 19.95], [3.626, 6.107, 23.688], [10.631, 9.98, 22.232], [8.877, 2.143, 23.327], [3.519, 5.266, 19.859], [8.878, 7.392, 23.324], [1.854, 1.118, 19.655], [7.216, 2.276, 19.758], [10.596, 2.238, 19.863], [5.379, 2.144, 23.321], [5.377, 3.61, 21.932], [5.349, 1.296, 19.673], [5.247, 2.936, 18.328], [10.628, 8.544, 23.759], [1.745, 10.425, 18.025], [8.917, 1.068, 19.595], [7.126, 8.547, 23.746], [7.23, 9.036, 18.36], [5.378, 7.396, 23.316], [1.348, 5.39, 17.954], [7.126, 3.297, 23.756], [2.285, 8.067, 18.904], [1.874, 3.607, 21.931], [10.626, 6.102, 23.694], [8.885, 8.856, 21.934], [10.776, 8.929, 18.365], [10.624, 4.726, 22.224], [10.625, 3.295, 23.752], [6.887, 9.016, 16.236], [10.576, 4.943, 20.1], [10.592, 3.667, 18.369], [3.625, 4.728, 22.224], [10.648, 10.224, 20.095], [3.632, 8.546, 23.745], [3.641, 9.363, 17.946], [10.632, 0.854, 23.703], [8.944, 2.56, 15.652], [7.309, 7.616, 19.814], [3.626, 3.296, 23.751], [3.632, 9.979, 22.22], [8.884, 0.881, 21.746], [5.38, 6.132, 21.739], [11.11, 8.298, 16.416], [1.877, 2.143, 23.323], [3.633, 0.855, 23.688], [7.184, 4.973, 20.015], [3.437, 4.058, 16.463], [7.184, 10.272, 20.05], [7.201, 3.7, 18.286], [7.129, 4.728, 22.226], [8.875, 3.603, 21.932], [1.876, 7.394, 23.323], [7.864, 0.979, 14.862], [1.866, 2.595, 18.096], [8.876, 6.131, 21.742], [1.682, 6.369, 19.664], [5.324, 8.133, 18.277], [3.688, 10.279, 19.959], [1.874, 0.885, 21.742], [8.934, 7.641, 17.821], [7.135, 9.979, 22.221], [8.843, 6.367, 19.567], [5.362, 4.017, 15.516], [10.261, 6.028, 16.328], [9.014, 10.197, 18.045], [8.957, 2.437, 17.903], [2.742, 4.608, 10.606], [2.504, 8.882, 14.916], [10.505, 7.518, 19.83], [3.634, 10.389, 16.162], [5.517, 6.385, 19.526], [5.437, 5.842, 14.332], [3.462, 7.846, 16.543], [2.226, 2.013, 15.624], [9.199, 9.682, 15.333], [10.377, 1.162, 15.618], [5.93, 5.402, 17.486], [4.585, 2.163, 14.867], [5.456, 7.325, 16.105], [6.951, 2.756, 16.43], [5.873, 11.274, 15.832], [6.391, 7.116, 12.248]]}, "notes_on_the_results": {"known_limit": "Where our DFT code holds a lanthanide's 4f shell in the core, it uses pslibrary's PAW files with an added f projector. That projector was set by agreement with VASP, so a repeat in VASP isn't wholly independent. "}, "run_times": ["melt and quench of 2 cells with the learned potential PET-MAD, 64 runs (164 atoms): 2,496 to 7,906 s each on 4 vCPUs (AMD EPYC, Intel Xeon).", "r²SCAN relaxation in our DFT code, 128 runs (164 atoms): 144 to 1,318 s each on 16 vCPUs (AMD EPYC, Intel Xeon).", "HSE06 single point in our DFT code, 4 runs (164 atoms): 440 to 667 s each on 16 vCPUs (AMD EPYC)."]}